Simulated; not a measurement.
{"material": "Si₀.₅Ge₀.₅/Si₀.₉₆₈₇₅Ge₀.₀₃₁₂₅ on Si₀.₅Ge₀.₅(001)", "family": "junctions of silicon, germanium and tin", "design": {"substrate": "Si0.5Ge0.5", "face": "001", "first": "Si0.5Ge0.5", "second": "Si0.96875Ge0.03125"}, "junction": "Si₀.₅Ge₀.₅/Si₀.₉₆₈₇₅Ge₀.₀₃₁₂₅ on Si₀.₅Ge₀.₅(001)", "substrate": "Si0.5Ge0.5", "face": "001", "method": "VASP. Each layer is strained to the substrate's lattice and relaxed in r²SCAN+rVV10. Its band edges are HSE06's, plus the shift that spin–orbit coupling gives the valence edge in r²SCAN. A superlattice of the two, relaxed in r²SCAN, lines them up. An alloy's conduction edge is the centre of its lowest unfolded valley. Its valence edge comes from the centre of its cell's three top levels, split again by the standard three-band formula, with its parents' calculated splitting under this strain and the cell's own strength of spin–orbit coupling.", "check_against_measurements": {"summary": "Against 19 measured junctions on (001), the barrier for holes missed by 0.10 eV on average, which passed narrowly. Most were measured by only one laboratory each, 17 have pure silicon as one side, and only three differ in tin, by up to 10%. The four barriers for electrons all join silicon to alloys with at most 35% germanium, so those in germanium-rich or tin alloys are unchecked, as are junctions of germanium with its tin alloys, the (110) face and the gaps.", "properties": {"barrier for holes": {"bar": "met", "least_change_taken_as_resolved": "0.2 eV"}, "barrier for electrons": {"bar": "missed, with only four measured junctions against the six needed, though those were 0.05 eV off on average", "least_change_taken_as_resolved": "0.2 eV"}}}, "limits": "The atoms are at rest and the interfaces abrupt. Each layer is taken as coherent and uniform, whether or not it could be grown so. This method's gaps are mostly too small, by up to about 0.3 eV in cubic III–V compounds, 0.5 in cubic II–VI ones and 0.9 in ZnO, so it can close a narrow gap that is really open. Against the centre of the top levels in cells of 256 atoms, in r²SCAN without spin–orbit coupling, an alloy's valence edge was mostly within 0.04 eV, but up to 0.12 too low in alloys of very unlike anions, whose highest, partly localised level lay up to 0.18 above it. The small cell also mixes the valleys, so the conduction edge can lie 0.3 eV above the cell's lowest level, and is then uncertain by about 0.1.", "definition": "A barrier is the step in energy that a carrier meets in passing from the first layer into the second, as the mean of the superlattice's two interfaces. For electrons it is the second layer's conduction edge less the first's, and for holes the first layer's valence edge less the second's.", "barriers_eV": {"HSE06": {"electrons": -0.418, "holes": 0.195}, "HSE06 with spin–orbit coupling": {"electrons": -0.418, "holes": 0.251}}, "alignment_as_calculated": "of type II, with electrons in the second layer and holes in the first, whose edges lie 0.55 eV apart", "first_layer": {"material": "Si0.5Ge0.5", "cell": "one special quasirandom structure of 32 atoms", "unstrained_a_by_Vegards_law_A": 5.541, "mean_strain_in_plane_percent": 0.0, "strain_along_growth_axis_percent": -0.26, "mean_tensile_stress_in_plane_GPa": 0.2, "mean_bond_lengths_A": {"Ge–Ge": 2.439, "Si–Ge": 2.396, "Si–Si": 2.359}, "band_gap_eV": {"HSE06": 1.027, "HSE06 with spin–orbit coupling": 0.968}, "HSE06_valleys_above_conduction_edge_eV": {"Δ": [0.06, 0.06, 0.0], "X": [0.2, 0.2, 0.13], "L": [0.46, 0.46, 0.46, 0.46], "Γ": [1.49]}, "splitting_of_top_two_valence_bands_from_its_parents_under_this_strain_eV": 0.0, "small_cells_own_highest_level_above_the_valence_edge_eV": 0.003, "structure_before_relaxing": {"cell_A": [[7.836, 0.0, 0.0], [0.0, 7.836, 0.0], [0.0, 0.0, 11.082]], "symbols": ["Ge", "Si", "Ge", "Ge", "Ge", "Ge", "Si", "Ge", "Si", "Si", "Si", "Ge", "Si", "Ge", "Ge", "Ge", "Ge", "Si", "Si", "Si", "Ge", "Ge", "Ge", "Si", "Si", "Si", "Ge", "Si", "Si", "Ge", "Si", "Si"], "positions_A": [[0.0, 0.0, 0.693], [1.959, 0.0, 2.078], [1.959, 1.959, 3.463], [0.0, 1.959, 4.848], [0.0, 0.0, 6.234], [1.959, 0.0, 7.619], [1.959, 1.959, 9.004], [0.0, 1.959, 10.389], [0.0, 3.918, 0.693], [1.959, 3.918, 2.078], [1.959, 5.877, 3.463], [0.0, 5.877, 4.848], [0.0, 3.918, 6.234], [1.959, 3.918, 7.619], [1.959, 5.877, 9.004], [0.0, 5.877, 10.389], [3.918, 0.0, 0.693], [5.877, 0.0, 2.078], [5.877, 1.959, 3.463], [3.918, 1.959, 4.848], [3.918, 0.0, 6.234], [5.877, 0.0, 7.619], [5.877, 1.959, 9.004], [3.918, 1.959, 10.389], [3.918, 3.918, 0.693], [5.877, 3.918, 2.078], [5.877, 5.877, 3.463], [3.918, 5.877, 4.848], [3.918, 3.918, 6.234], [5.877, 3.918, 7.619], [5.877, 5.877, 9.004], [3.918, 5.877, 10.389]]}, "structure_after_relaxing": {"cell_A": [[7.836, 0.0, 0.0], [0.0, 7.836, 0.0], [0.0, 0.0, 11.053]], "symbols": ["Ge", "Si", "Ge", "Ge", "Ge", "Ge", "Si", "Ge", "Si", "Si", "Si", "Ge", "Si", "Ge", "Ge", "Ge", "Ge", "Si", "Si", "Si", "Ge", "Ge", "Ge", "Si", "Si", "Si", "Ge", "Si", "Si", "Ge", "Si", "Si"], "positions_A": [[0.0, -0.0, 0.748], [1.976, -0.028, 2.099], [1.989, 1.974, 3.428], [-0.031, 1.99, 4.814], [-0.0, 0.0, 6.221], [1.977, 0.031, 7.628], [1.989, 1.977, 9.006], [0.031, 1.989, 10.385], [0.0, 3.918, 0.743], [1.973, 3.946, 2.046], [1.99, 5.862, 3.428], [0.031, 5.846, 4.814], [-0.0, 3.918, 6.218], [1.974, 3.888, 7.569], [1.989, 5.86, 9.006], [-0.031, 5.847, 10.385], [3.918, 0.0, 0.689], [5.86, 0.028, 2.099], [5.847, 1.974, 3.428], [3.946, 1.989, 4.813], [3.918, -0.0, 6.162], [5.859, -0.031, 7.628], [5.848, 1.976, 9.006], [3.89, 1.989, 10.383], [3.918, 3.918, 0.689], [5.863, 3.89, 2.046], [5.847, 5.862, 3.428], [3.89, 5.847, 4.813], [3.918, 3.918, 6.164], [5.862, 3.948, 7.569], [5.847, 5.859, 9.006], [3.946, 5.847, 10.383]]}}, "second_layer": {"material": "Si0.96875Ge0.03125", "cell": "one special quasirandom structure of 32 atoms", "unstrained_a_by_Vegards_law_A": 5.439, "mean_strain_in_plane_percent": 1.88, "strain_along_growth_axis_percent": -1.49, "mean_tensile_stress_in_plane_GPa": 3.3, "mean_bond_lengths_A": {"Si–Ge": 2.405, "Si–Si": 2.371}, "band_gap_eV": {"HSE06": 0.804, "HSE06 with spin–orbit coupling": 0.801}, "HSE06_valleys_above_conduction_edge_eV": {"Δ": [0.31, 0.31, 0.0], "X": [0.43, 0.43, 0.16], "L": [1.09, 1.09, 1.09, 1.09], "Γ": [2.25]}, "splitting_of_top_two_valence_bands_from_its_parents_under_this_strain_eV": 0.22, "small_cells_own_highest_level_above_the_valence_edge_eV": 0.002, "structure_before_relaxing": {"cell_A": [[7.836, 0.0, 0.0], [0.0, 7.836, 0.0], [0.0, 0.0, 10.69]], "symbols": ["Si", "Si", "Si", "Si", "Si", "Si", "Si", "Si", "Si", "Si", "Si", "Si", "Si", "Si", "Si", "Si", "Si", "Si", "Si", "Si", "Si", "Si", "Si", "Si", "Si", "Si", "Si", "Si", "Si", "Ge", "Si", "Si"], "positions_A": [[0.0, 0.0, 0.668], [1.959, 0.0, 2.004], [1.959, 1.959, 3.341], [0.0, 1.959, 4.677], [0.0, 0.0, 6.013], [1.959, 0.0, 7.349], [1.959, 1.959, 8.685], [0.0, 1.959, 10.022], [0.0, 3.918, 0.668], [1.959, 3.918, 2.004], [1.959, 5.877, 3.341], [0.0, 5.877, 4.677], [0.0, 3.918, 6.013], [1.959, 3.918, 7.349], [1.959, 5.877, 8.685], [0.0, 5.877, 10.022], [3.918, 0.0, 0.668], [5.877, 0.0, 2.004], [5.877, 1.959, 3.341], [3.918, 1.959, 4.677], [3.918, 0.0, 6.013], [5.877, 0.0, 7.349], [5.877, 1.959, 8.685], [3.918, 1.959, 10.022], [3.918, 3.918, 0.668], [5.877, 3.918, 2.004], [5.877, 5.877, 3.341], [3.918, 5.877, 4.677], [3.918, 3.918, 6.013], [5.877, 3.918, 7.349], [5.877, 5.877, 8.685], [3.918, 5.877, 10.022]]}, "structure_after_relaxing": {"cell_A": [[7.836, 0.0, 0.0], [0.0, 7.836, 0.0], [0.0, 0.0, 10.716]], "symbols": ["Si", "Si", "Si", "Si", "Si", "Si", "Si", "Si", "Si", "Si", "Si", "Si", "Si", "Si", "Si", "Si", "Si", "Si", "Si", "Si", "Si", "Si", "Si", "Si", "Si", "Si", "Si", "Si", "Si", "Ge", "Si", "Si"], "positions_A": [[0.003, 0.0, 0.675], [1.959, 0.0, 2.009], [1.959, 1.956, 3.343], [0.004, 1.956, 4.683], [0.001, 0.0, 6.028], [1.959, 0.0, 7.367], [1.959, 1.958, 8.706], [0.003, 1.955, 10.052], [-0.0, 3.918, 0.669], [1.959, 3.918, 2.008], [1.959, 5.881, 3.343], [0.004, 5.88, 4.683], [0.024, 3.918, 6.008], [1.959, 3.918, 7.367], [1.959, 5.878, 8.706], [0.003, 5.881, 10.052], [3.915, 0.0, 0.675], [5.877, 0.0, 2.01], [5.877, 1.959, 3.349], [3.914, 1.956, 4.683], [3.917, -0.0, 6.028], [5.877, 0.0, 7.368], [5.877, 1.935, 8.727], [3.915, 1.955, 10.052], [3.918, 3.918, 0.669], [5.877, 3.918, 2.009], [5.877, 5.877, 3.349], [3.914, 5.88, 4.683], [3.894, 3.918, 6.008], [5.877, 3.918, 7.367], [5.877, 5.902, 8.727], [3.915, 5.881, 10.052]]}}, "superlattice_before_relaxing": {"cell_A": [[7.836, 0.0, 0.0], [0.0, 7.836, 0.0], [0.0, 0.0, 32.654]], "symbols": ["Ge", "Si", "Ge", "Ge", "Ge", "Ge", "Si", "Ge", "Si", "Si", "Si", "Ge", "Si", "Ge", "Ge", "Ge", "Ge", "Si", "Si", "Si", "Ge", "Ge", "Ge", "Si", "Si", "Si", "Ge", "Si", "Si", "Ge", "Si", "Si", "Ge", "Si", "Ge", "Ge", "Si", "Si", "Si", "Ge", "Ge", "Si", "Si", "Si", "Si", "Si", "Ge", "Si", "Si", "Si", "Si", "Si", "Si", "Si", "Si", "Si", "Si", "Si", "Si", "Si", "Si", "Si", "Si", "Si", "Si", "Si", "Si", "Si", "Si", "Si", "Si", "Si", "Si", "Si", "Si", "Si", "Si", "Ge", "Si", "Si", "Si", "Si", "Si", "Si", "Si", "Si", "Si", "Si", "Si", "Si", "Si", "Si", "Si", "Si", "Si", "Si"], "positions_A": [[0.0, 7.836, 0.748], [1.976, 7.808, 2.099], [1.989, 1.974, 3.428], [7.806, 1.99, 4.814], [7.836, 0.0, 6.221], [1.977, 0.031, 7.628], [1.989, 1.977, 9.006], [0.031, 1.989, 10.385], [0.0, 3.918, 0.743], [1.973, 3.946, 2.046], [1.99, 5.862, 3.428], [0.031, 5.846, 4.814], [0.0, 3.918, 6.218], [1.974, 3.888, 7.569], [1.989, 5.86, 9.006], [7.805, 5.847, 10.385], [3.918, 0.0, 0.689], [5.86, 0.028, 2.099], [5.847, 1.974, 3.428], [3.946, 1.989, 4.813], [3.918, 0.0, 6.162], [5.859, 7.806, 7.628], [5.848, 1.976, 9.006], [3.89, 1.989, 10.383], [3.918, 3.918, 0.689], [5.863, 3.89, 2.046], [5.847, 5.862, 3.428], [3.89, 5.847, 4.813], [3.918, 3.918, 6.164], [5.862, 3.948, 7.569], [5.847, 5.859, 9.006], [3.946, 5.847, 10.383], [0.0, 7.836, 11.801], [1.976, 7.808, 13.152], [1.989, 1.974, 14.48], [7.806, 1.99, 15.867], [0.0, 3.918, 11.795], [1.973, 3.946, 13.099], [1.99, 5.862, 14.481], [0.031, 5.846, 15.867], [3.918, 0.0, 11.742], [5.86, 0.028, 13.152], [5.847, 1.974, 14.481], [3.946, 1.989, 15.866], [3.918, 3.918, 11.742], [5.863, 3.89, 13.099], [5.847, 5.862, 14.48], [3.89, 5.847, 15.866], [0.003, 0.0, 17.254], [1.959, 0.0, 18.588], [1.959, 1.956, 19.922], [0.004, 1.956, 21.262], [0.001, 0.0, 22.608], [1.959, 0.0, 23.947], [1.959, 1.958, 25.286], [0.003, 1.955, 26.631], [7.836, 3.918, 17.249], [1.959, 3.918, 18.588], [1.959, 5.881, 19.922], [0.004, 5.88, 21.262], [0.024, 3.918, 22.587], [1.959, 3.918, 23.946], [1.959, 5.878, 25.286], [0.003, 5.881, 26.631], [3.915, 0.0, 17.254], [5.877, 0.0, 18.589], [5.877, 1.959, 19.928], [3.914, 1.956, 21.262], [3.917, 0.0, 22.608], [5.877, 0.0, 23.947], [5.877, 1.935, 25.306], [3.915, 1.955, 26.631], [3.918, 3.918, 17.249], [5.877, 3.918, 18.588], [5.877, 5.877, 19.928], [3.914, 5.88, 21.262], [3.894, 3.918, 22.587], [5.877, 3.918, 23.947], [5.877, 5.902, 25.306], [3.915, 5.881, 26.631], [0.003, 0.0, 27.971], [1.959, 0.0, 29.305], [1.959, 1.956, 30.639], [0.004, 1.956, 31.979], [7.836, 3.918, 27.965], [1.959, 3.918, 29.304], [1.959, 5.881, 30.639], [0.004, 5.88, 31.979], [3.915, 0.0, 27.971], [5.877, 0.0, 29.306], [5.877, 1.959, 30.645], [3.914, 1.956, 31.979], [3.918, 3.918, 27.965], [5.877, 3.918, 29.305], [5.877, 5.877, 30.645], [3.914, 5.88, 31.979]]}, "superlattice_after_relaxing": {"cell_A": [[7.836, 0.0, 0.0], [0.0, 7.836, 0.0], [0.0, 0.0, 32.654]], "symbols": ["Ge", "Si", "Ge", "Ge", "Ge", "Ge", "Si", "Ge", "Si", "Si", "Si", "Ge", "Si", "Ge", "Ge", "Ge", "Ge", "Si", "Si", "Si", "Ge", "Ge", "Ge", "Si", "Si", "Si", "Ge", "Si", "Si", "Ge", "Si", "Si", "Ge", "Si", "Ge", "Ge", "Si", "Si", "Si", "Ge", "Ge", "Si", "Si", "Si", "Si", "Si", "Ge", "Si", "Si", "Si", "Si", "Si", "Si", "Si", "Si", "Si", "Si", "Si", "Si", "Si", "Si", "Si", "Si", "Si", "Si", "Si", "Si", "Si", "Si", "Si", "Si", "Si", "Si", "Si", "Si", "Si", "Si", "Ge", "Si", "Si", "Si", "Si", "Si", "Si", "Si", "Si", "Si", "Si", "Si", "Si", "Si", "Si", "Si", "Si", "Si", "Si"], "positions_A": [[-0.0, 7.836, 0.71], [1.967, 7.814, 2.085], [1.984, 1.975, 3.418], [7.803, 1.991, 4.808], [7.836, 0.0, 6.216], [1.978, 0.031, 7.627], [1.991, 1.978, 9.009], [0.032, 1.992, 10.393], [-0.001, 3.918, 0.697], [1.966, 3.94, 2.025], [1.985, 5.861, 3.407], [0.034, 5.845, 4.808], [0.0, 3.918, 6.213], [1.975, 3.886, 7.566], [1.989, 5.859, 9.009], [7.804, 5.844, 10.393], [3.918, 0.0, 0.693], [5.869, 0.022, 2.086], [5.852, 1.975, 3.408], [3.948, 1.99, 4.796], [3.918, -0.0, 6.152], [5.859, 7.805, 7.627], [5.847, 1.977, 9.009], [3.89, 1.991, 10.39], [3.919, 3.918, 0.68], [5.87, 3.896, 2.027], [5.852, 5.861, 3.419], [3.888, 5.846, 4.796], [3.918, 3.918, 6.153], [5.861, 3.95, 7.566], [5.846, 5.858, 9.01], [3.946, 5.845, 10.39], [0.0, 7.836, 11.808], [1.978, 7.806, 13.157], [1.992, 1.966, 14.491], [7.81, 1.964, 15.882], [0.0, 3.918, 11.812], [1.975, 3.949, 13.12], [1.992, 5.869, 14.501], [0.023, 5.872, 15.882], [3.918, -0.0, 11.746], [5.858, 0.03, 13.156], [5.845, 1.967, 14.499], [3.941, 1.965, 15.89], [3.918, 3.918, 11.756], [5.861, 3.888, 13.118], [5.844, 5.869, 14.488], [3.897, 5.871, 15.89], [-0.002, -0.0, 17.258], [1.966, 0.005, 18.57], [1.964, 1.952, 19.92], [0.003, 1.954, 21.255], [0.001, -0.0, 22.604], [1.958, 0.0, 23.946], [1.959, 1.957, 25.287], [0.005, 1.952, 26.633], [7.836, 3.918, 17.271], [1.966, 3.913, 18.587], [1.964, 5.884, 19.911], [0.006, 5.882, 21.255], [0.025, 3.918, 22.582], [1.958, 3.918, 23.946], [1.959, 5.879, 25.287], [0.004, 5.884, 26.634], [3.921, -0.0, 17.221], [5.87, -0.005, 18.582], [5.873, 1.958, 19.921], [3.916, 1.954, 21.263], [3.917, 0.0, 22.609], [5.878, -0.0, 23.947], [5.877, 1.932, 25.308], [3.913, 1.953, 26.635], [3.919, 3.918, 17.235], [5.87, 3.923, 18.589], [5.872, 5.878, 19.93], [3.912, 5.882, 21.263], [3.893, 3.918, 22.587], [5.878, 3.919, 23.948], [5.878, 5.904, 25.308], [3.914, 5.884, 26.635], [0.006, 0.0, 27.981], [1.957, -0.002, 29.327], [1.956, 1.968, 30.647], [0.004, 1.983, 31.99], [7.836, 3.918, 27.961], [1.957, 3.92, 29.3], [1.956, 5.868, 30.656], [-0.006, 5.853, 31.99], [3.912, 0.0, 27.984], [5.879, 0.002, 29.316], [5.88, 1.967, 30.652], [3.914, 1.983, 31.978], [3.918, 3.918, 27.964], [5.879, 3.916, 29.3], [5.88, 5.87, 30.643], [3.924, 5.853, 31.978]]}, "run_times": ["r²SCAN+rVV10 relaxation of a strained layer in VASP, 2 runs (32 atoms): 937 to 972 s each on 16 vCPUs (AMD EPYC, Intel Xeon).", "r²SCAN and HSE06 levels of a strained layer in VASP, 2 runs (32 atoms): 629 to 923 s each on 16 vCPUs (AMD EPYC, Intel Xeon).", "r²SCAN levels of a strained layer, without and with spin–orbit coupling, in VASP, 2 runs (32 atoms): 221 to 814 s each on 16 vCPUs (AMD EPYC, Intel Xeon).", "r²SCAN relaxation of the superlattice in VASP (96 atoms): 959 s on 60 vCPUs (AMD EPYC)."]}